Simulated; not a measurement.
{"formula": "Lu15ScO24", "space_group": "C2", "property": "spin–orbit splittings at the band edges", "method": {"name": "r²SCAN with spin–orbit coupling", "program": "dft", "known_error": "In our tests on 11 semiconductors with no atom heavier than tellurium, r²SCAN's split-off energies were typically 5% under the measured ones (in Carrier and Wei, arXiv:cond-mat/0403409), while its gaps are usually too narrow, and its spin splittings have had only one test against measurement (Sakano et al., arXiv:1205.3005)."}, "notes": ["The bands, and so the gap, were made self-consistent with spin–orbit coupling, with no atom moved.", "r²SCAN puts lutetium's filled 4f level too high, so it may form the valence top here or mix into it, where a real crystal's doesn't.", "The remaining notes are on the crystal's structure and ground state.", "The gap in r²SCAN is typically 20 to 30% too narrow, by our tests."], "values": {"r²SCAN_gap_without_the_coupling_eV": 4.16, "r²SCAN_gap_with_the_coupling_eV": 3.97, "valence_top_at": "Γ", "conduction_bottom_at": "Γ", "valence_spin_splitting_meV": 0, "valence_spin_splitting_coefficient_α_eV_Å": "under 0.05", "conduction_spin_splitting_meV": 0, "conduction_spin_splitting_coefficient_α_eV_Å": "under 0.05"}, "structure": {"cell": {"a": 14.585, "b": 10.322, "c": 10.327, "beta": 134.9}, "sites": [["Lu", "2a", 0, -0.0006, 0], ["Lu", "2a", 0, 0.5, 0], ["Lu", "2b", 0, 0.0658, 0.5], ["Lu", "4c", 0.0004, 0.7814, 0.7491], ["Lu", "4c", 0.0014, 0.2846, 0.75], ["Lu", "4c", 0.2157, 0.5337, 0.4672], ["Lu", "4c", 0.2178, 0.0324, 0.9685], ["Lu", "4c", 0.2488, 0.2844, 0.7155], ["Lu", "4c", 0.249, 0.7815, 0.781], ["Sc", "2b", 0, 0.5666, 0.5], ["O", "4c", 0.0938, 0.4173, 0.4893], ["O", "4c", 0.0978, 0.1533, 0.9892], ["O", "4c", 0.0979, 0.6531, 0.2063], ["O", "4c", 0.0978, 0.9123, 0.706], ["O", "4c", 0.1269, 0.6364, 0.7748], ["O", "4c", 0.1298, 0.1429, 0.4767], ["O", "4c", 0.1302, 0.4245, 0.9788], ["O", "4c", 0.1303, 0.9246, 0.2834], ["O", "4c", 0.1376, 0.6837, 0.5202], ["O", "4c", 0.1416, 0.8794, 0.0211], ["O", "4c", 0.1427, 0.1847, 0.7629], ["O", "4c", 0.1426, 0.3797, 0.2645]], "relaxed_in": "r²SCAN", "starting_structure": "a guess, made by putting other elements into another crystal's structure, and relaxing or resizing it with learned potentials"}, "ground_state": {"method": "r²SCAN", "program": "dft", "energy_above_hull_meV_per_atom": 4, "magnetic_order": "none"}, "notes_on_the_results": {"notes": ["Without the coupling, neither edge is a threefold level that lies clear of the other bands, so no split-off energy is given.", "Spins at the valence edge: the band's two branches lie within 1 meV of each other. Near Γ they have no splitting that is linear in k, or one with a coefficient under 0.05 eV Å. The fit gives about 0.044, which is too small to be resolved here.", "Spins at the conduction edge: the band's two branches lie within 1 meV of each other. Near Γ they have no splitting that is linear in k, or one with a coefficient under 0.05 eV Å."]}, "run_times": {"this_property": ["r²SCAN+SOC single point with band energies (40 atoms, 24 k-points, with a search for the band edges over many further k-points): 6.0 min on 16 vCPUs (AMD EPYC)."]}}